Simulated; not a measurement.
{"formula": "AgZnGa5", "space_group": "C2/c", "property": "plasma frequency and Fermi velocity", "method": {"name": "r²SCAN", "program": "The DFT code and BoltzTraP2 26.3.1", "known_error": "In our tests on 28 metals, its plasma frequencies missed the measured ones by 13% in the median and were mostly too high, most of all in the magnets Fe and FeSn, at 1.7 and 2.6 times the measured."}, "notes": ["BoltzTraP2 interpolated the bands from 13861 irreducible k-points. The sums over the Fermi surface are at 300 K, without spin–orbit coupling. The plasma frequency is Drude's, unscreened. All electrons are taken to have one mean free path λ, which isn't calculated. Correlations that make electrons heavier are left out."], "caution": "The crystal's structure or ground state is in some doubt; see the notes after the results.", "values": {"plasma_frequency_eV": 6.03, "rms_fermi_velocity_1e5_m_per_s": 8.66, "resistivity_times_mean_free_path_1e-16_ohm_m2": 12.7, "lowest_plasma_frequency_eV": 5.86, "highest_plasma_frequency_eV": 6.22, "resistivity_times_mean_free_path_along_best_axis_1e-16_ohm_m2": 11.9, "resistivity_times_mean_free_path_along_worst_axis_1e-16_ohm_m2": 13.7}, "structure": {"cell": {"a": 4.923, "b": 15.789, "c": 6.489, "beta": 89.98}, "sites": [["Ag", "4e", 0, 0.0794, 0.25], ["Zn", "4e", 0, 0.3154, 0.25], ["Ga", "4e", 0, 0.6415, 0.25], ["Ga", "8f", 0.0076, 0.2002, 0.9526], ["Ga", "8f", 0.2047, 0.4572, 0.0954]], "relaxed_in": "r²SCAN", "starting_structure": "a calculated one from the Alexandria database"}, "ground_state": {"method": "r²SCAN", "program": "dft", "energy_above_hull_meV_per_atom": 134, "magnetic_order": "none"}, "notes_on_the_results": {"notes": ["The plasma frequency is 6.22 eV along b, 6.01 at 10° from the normal to the ab plane and 5.86 at 10° from a, with a root mean square of 6.03. On their own k-mesh, these sums have 0.33 states per eV and atom at the Fermi level.", "The resistivity times λ is 11.9 × 10⁻¹⁶ Ω m² along b, 12.7 at 16° from c and 13.7 at 16° from the normal to the bc plane, with a harmonic mean of 12.7.", "The remaining notes are on the crystal's structure and ground state.", "Started from a learned potential's guess instead, DFT relaxes the crystal into another form, with space group C2/c and 18.26 Å³ per atom, which is 31 meV per atom lower, and which the energy above the hull doesn't count."]}, "run_times": {"this_property": ["r²SCAN single point with band energies, 24 runs (14 atoms, 192 k-points): from 18 s (bands at 103 k-points) to 3.6 min (bands at 1,262 k-points) on 16 vCPUs, summing to 25 min.", "BoltzTraP2, band interpolation and Boltzmann transport, 4 runs (14 atoms): from 7 s (9 bands, 103 irreducible k-points) to 21 s (9 bands, 1,759 irreducible k-points) on 4 vCPUs (AMD EPYC), summing to 50 s.", "BoltzTraP2, band interpolation and Boltzmann transport, 2 runs (14 atoms, 9 bands): 71 s (5,049 irreducible k-points) and 12 min (13,861 irreducible k-points) on 32 vCPUs.", "Together these used 14 vCPU-hours."]}}